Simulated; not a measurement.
{"step": "C–C + NH₃ → C–NH₂ + H–C", "site": "one of the stack's own C–C bonds", "place": "1.1 Å into the 4H-SiC from interface 1, the Si face, (0001), of 4H-SiC under SiO₂", "stack": "SiO₂ on the polar faces of 4H-SiC (model 4)", "series": ["the reactions of one bond (at C155–C169, one of the stack's own C–C bonds) in a stack of SiO₂ on the polar faces of 4H-SiC (model 4), by the reagent"], "model": "The clean cell has 280 atoms and is 11.1 × 11.1 Å in the plane. It repeats 15 Å of 4H-SiC and 11 Å of amorphous SiO₂, with no vacuum. In the plane the 4H-SiC has r²SCAN's lattice constant (a = 3.078 Å). The film is one small, fully bonded network of about 2.3 g/cm³, which stands in for the glass. Interface 1 has 11 Si–O bonds to the film, with one C adatom on a hollow between three Si (the H3 site) and one C atom on a Si site of the top plane. Interface 2 has six C–Si and three C–O bonds to the film. The cell is one of 48 networks that were annealed by switching bonds under a model of springs, with eight H atoms on chosen sorts of site. The learned potential PET-MAD relaxed the lowest, and r²SCAN chose among eight for a low energy, a clean gap, a small field in the channel and a usual density. The cell was aged until 47 anneals and pushes with PET-MAD proposed nothing that r²SCAN put 0.01 eV lower. r²SCAN then relaxed its atoms and its period. A real interface has many local structures, and this is only one.", "method": "Plane-wave PAW DFT in our DFT code, with waves that fade out about a cutoff of 510 eV and end at 561, the one k-point (¼, ¼, ¼) and 0.01 eV of Gaussian smearing. A model of springs sketched routes for this step, with its possible partners and the sides from which they meet. A learned potential followed those, and proposed 3 routes. The meta-GGA r²SCAN took a single point at each one's top, and relaxed the ends of the lowest 1, with all atoms free in a fixed lattice. It ran a climbing-image nudged elastic band of five inner images on 1 of them. The screened hybrid HSE06 then relaxed that route's ends and band again. The values in the double range-separated hybrid HISS are single points on HSE06's structures. The values in r²SCAN+rVV10 and the GGA RPBE are single points on r²SCAN's structures. The periodic images of each stage's fitted dipole are removed by this study's own model of layered dielectrics. Every functional's start, top and end were solved with a search for lower electronic states. This is one step at one site of one model, and another mechanism can be lower. The energies have no vibrations, tunnelling or temperature.", "known_errors": "Against 10 measured activation energies of H₂'s reaction with dangling bonds and of the H's loss, with zero-point terms, HSE06 was 0.35 eV off on average (16% of their size). That missed our marks, but beat predicting no change between like cases. The others' mean misses were: HISS 0.36 eV (17%), r²SCAN 0.39 eV (18%). At the Si and Ge of a channel, its barriers counted from H₂ in the gas were on average 0.33 eV too low (21%), and its energies to free an H atom 0.48 eV too high (18%). Some of the measured barriers count from H₂ dissolved in the oxide, which could move that first error by 0.1 eV (6%) either way. Those are all in Si, SiGe, SiC or SiO₂, and no other material's, passivant's or step's energy was checked. In 162 cases drawn at random, a wider search from another seed found a top over 0.1 eV lower in r²SCAN for 11, by up to 1.05 eV (65% of its barrier). In 124 cases, VASP's r²SCAN barrier on the same structures differed by 0.01 eV on average (0.9%).", "conventions": "The reaction energy is the end's less the start's. Each is this route's own local minimum, with the reactants or the products side by side, and their lowest form can lie well under it. Atoms keep their numbers in the clean stack, but for added ones and the site's own H, which follow those, and z runs across the layers. Each near atom is given in one periodic image, so a bond may cross the cell's edge. An IAO charge is an atom's charge in our DFT code's intrinsic atomic orbitals.", "bonds_in_HSE06": {"broken": ["C155–C169", "N281–H284"], "formed": ["C155–H284", "C169–N281"]}, "barrier_eV": {"HSE06": 3.29, "HISS": 3.41, "r²SCAN": 3.14, "r²SCAN+rVV10": 3.14, "RPBE": 3.15}, "reverse_barrier_eV": {"HSE06": 2.07, "HISS": 2.3, "r²SCAN": 1.81, "r²SCAN+rVV10": 1.79, "RPBE": 1.68}, "reaction_energy_eV": {"HSE06": 1.22, "HISS": 1.11, "r²SCAN": 1.33, "r²SCAN+rVV10": 1.35, "RPBE": 1.47}, "eV over the neutral site alone and NH₃ in the gas": {"start": {"HSE06": 0.77, "HISS": 0.65, "r²SCAN": 0.48, "r²SCAN+rVV10": 0.18, "RPBE": 1.42}, "top": {"HSE06": 4.06, "HISS": 4.05, "r²SCAN": 3.62, "r²SCAN+rVV10": 3.33, "RPBE": 4.57}, "end": {"HSE06": 1.99, "HISS": 1.76, "r²SCAN": 1.81, "r²SCAN+rVV10": 1.54, "RPBE": 2.89}}, "agreement_of_the_functionals": {"spread_of_the_barrier": "0.27 eV, or 8% of HSE06's barrier", "all_give_the_reaction_energy_one_sign": true}, "paths": {"HSE06": {"distance_along_it_angstrom": [0.0, 0.72, 3.32, 4.89, 6.14, 7.61, 8.83], "uncorrected_energy_eV": [0.0, 0.04, 0.91, 3.3, 1.92, 1.39, 1.22], "lengths_angstrom": {"C155–C169": [1.64, 1.64, 1.66, 2.75, 2.85, 2.95, 2.92], "C155–H284": [4.61, 4.05, 2.87, 2.7, 2.19, 1.12, 1.07], "C169–N281": [3.22, 3.17, 2.67, 2.3, 1.51, 1.45, 1.47], "N281–H284": [1.01, 1.0, 1.01, 1.01, 1.02, 1.55, 1.93]}}, "r²SCAN": {"distance_along_it_angstrom": [0.0, 1.06, 2.17, 3.96, 5.76, 7.74, 9.43], "uncorrected_energy_eV": [0.0, 0.02, 0.11, 0.73, 3.14, 1.85, 1.33], "lengths_angstrom": {"C155–C169": [1.65, 1.65, 1.65, 1.65, 2.74, 2.92, 2.91], "C155–H284": [4.63, 3.86, 3.67, 3.04, 2.71, 1.61, 1.07], "C169–N281": [3.23, 3.68, 3.07, 2.72, 2.28, 1.48, 1.48], "N281–H284": [1.01, 1.01, 1.01, 1.01, 1.01, 1.09, 1.95]}}}, "hydrogen's_vibrations_in_r²SCAN": {"moving_atoms_with_all_others_held": ["H284"], "harmonic_modes_per_cm": {"start": [808, 1290, 3507], "top": [801, 1266, 3473], "end": [802, 940, 3225]}, "note": "The top's unstable mode needs atoms that are held here, so it isn't among these, and the top's zero-point term keeps a mode too many.", "zero_point_energy_to_add_eV": {"barrier": {"H": -0.004, "D": -0.003}, "reverse_barrier": {"H": 0.036, "D": 0.025}, "reaction_energy": {"H": -0.04, "D": -0.028}}}, "rates": {"about": "Estimates as (kT/h) exp(−barrier/kT), with any zero-point term above, and with no entropy or tunnelling. They are for atoms that already lie as at that end, so the supply of a reactant isn't in them. A barrier under 0.15 eV has none, nor has a path with no top between its ends, or an end that is held or that lies over a dip. The isotope ratio is from the harmonic partition functions of the modes above. An error of 0.1 eV is a factor of 18 at 125 °C, and of 6 at 400 °C.", "forward at 125 °C": {"log10_per_second": {"HSE06": -28.7, "HISS": -30.2, "r²SCAN": -26.8, "r²SCAN+rVV10": -26.8, "RPBE": -26.9}, "spread_in_decades": 3.4, "rate_over_that_with_D_for_every_moving_H": 1.0}, "forward at 400 °C": {"log10_per_second": {"HSE06": -11.5, "HISS": -12.4, "r²SCAN": -10.3, "r²SCAN+rVV10": -10.3, "RPBE": -10.4}, "spread_in_decades": 2.1, "rate_over_that_with_D_for_every_moving_H": 1.0}, "reverse at 125 °C": {"log10_per_second": {"HSE06": -13.7, "HISS": -16.7, "r²SCAN": -10.4, "r²SCAN+rVV10": -10.2, "RPBE": -8.8}, "spread_in_decades": 7.9, "rate_over_that_with_D_for_every_moving_H": 0.8}, "reverse at 400 °C": {"log10_per_second": {"HSE06": -2.6, "HISS": -4.3, "r²SCAN": -0.7, "r²SCAN+rVV10": -0.5, "RPBE": 0.3}, "spread_in_decades": 4.6, "rate_over_that_with_D_for_every_moving_H": 0.9}}, "electrons_in_HSE06": {"gap of 4H-SiC, eV": 3.13, "start": {"iao_charges": {"N281": -0.85, "H282": 0.28, "H283": 0.3, "H284": 0.28, "C155": -0.79, "C169": -0.1}}, "top": {"iao_charges": {"N281": -0.75, "H282": 0.3, "H283": 0.3, "H284": 0.31, "C155": -1.2, "C169": 0.05}, "localised orbitals over the valence edge of 4H-SiC": [{"eV": 0.87, "spin": "both", "filling": 1.0, "largest_shares": {"C155": 0.49}}, {"eV": 3.03, "spin": "both", "filling": 0.0, "largest_shares": {"C169": 0.36, "N281": 0.06}}]}, "end": {"iao_charges": {"N281": -0.65, "H282": 0.29, "H283": 0.3, "H284": 0.21, "C155": -1.04, "C169": -0.01}}}, "ends_in_HSE06": {"start": [{"atom": "N281", "bonds_angstrom": {"H284": 1.005, "H283": 1.006, "H282": 1.008}, "bond_angles_degrees": [105.5, 107.5, 107.9]}, {"atom": "H282", "bonds_angstrom": {"N281": 1.008}}, {"atom": "H283", "bonds_angstrom": {"N281": 1.006}}, {"atom": "H284", "bonds_angstrom": {"N281": 1.005}}, {"atom": "C155", "bonds_angstrom": {"C169": 1.643, "Si173": 1.913, "Si140": 1.922, "Si172": 1.933}, "bond_angles_degrees": [103.2, 104.5, 106.7, 109.9, 115.2, 116.3]}, {"atom": "C169", "bonds_angstrom": {"H183": 1.092, "C153": 1.635, "C155": 1.643, "C152": 1.646}, "bond_angles_degrees": [103.7, 105.7, 106.1, 113.0, 113.5, 113.8]}], "end": [{"atom": "N281", "bonds_angstrom": {"H282": 1.009, "H283": 1.011, "C169": 1.468}, "bond_angles_degrees": [106.9, 108.0, 114.7]}, {"atom": "H282", "bonds_angstrom": {"N281": 1.009}}, {"atom": "H283", "bonds_angstrom": {"N281": 1.011}}, {"atom": "H284", "bonds_angstrom": {"C155": 1.07}}, {"atom": "C155", "bonds_angstrom": {"H284": 1.07, "Si173": 1.83, "Si172": 1.855, "Si140": 1.855}, "bond_angles_degrees": [98.2, 106.5, 106.6, 111.7, 115.4, 116.3]}, {"atom": "C169", "bonds_angstrom": {"H183": 1.074, "N281": 1.468, "C152": 1.604, "C153": 1.637}, "bond_angles_degrees": [97.7, 98.9, 101.8, 109.7, 120.4, 122.0]}]}, "near_atoms_in_HSE06_angstrom": {"start": {"H284": [-0.67, -1.86, 1.54], "N281": [-1.38, -1.56, 0.9], "H282": [-2.02, -0.97, 1.4], "H283": [-1.87, -2.4, 0.63], "O233": [0.88, 1.87, -0.37], "O280": [0.9, -0.06, 1.82], "H183": [-1.03, -0.48, -1.02], "C155": [0.51, -0.04, -2.53], "Si192": [1.98, -1.17, 1.36], "C169": [-1.02, -0.47, -2.11], "O249": [-1.52, 1.12, 2.08], "Si173": [1.03, 1.73, -2.0], "Si190": [-0.23, 0.48, 2.83], "Si172": [1.93, -1.17, -1.87], "O241": [-1.96, 2.36, -0.37], "O226": [1.4, -2.64, 1.64], "C153": [-2.15, 0.61, -2.57], "O246": [-0.09, -3.62, -0.3], "Si170": [-1.85, 2.4, -2.01], "C152": [-1.4, -2.02, -2.52], "O229": [-0.91, -0.7, 3.66], "O225": [-3.94, -0.07, -0.3], "Si202": [1.13, -3.94, 0.72], "O264": [-3.49, -2.7, -0.42], "Si140": [0.68, 0.01, -4.44], "C161": [2.78, 2.23, -2.59], "C160": [3.66, -0.68, -2.49], "Si167": [-3.93, 0.23, -1.94], "Si214": [-4.43, -1.53, 0.25], "Si166": [-3.16, -2.64, -2.05], "O271": [-4.32, -1.6, 1.84], "O252": [-0.81, -3.27, 3.59], "Si194": [-1.53, -2.02, 4.31], "C124": [-1.0, -0.48, -5.11], "C151": [-4.46, -1.43, -2.64], "C127": [1.99, -1.2, -5.05]}, "top, those over 0.1 Å from the start": {"H284": [0.0, 0.0, 0.0], "N281": [-0.75, -0.67, 0.04], "H282": [-1.44, -0.39, 0.71], "H283": [-0.44, -1.61, 0.23], "O280": [1.06, 0.0, 1.91], "H183": [-2.23, -0.83, -1.08], "C155": [0.82, 0.06, -2.57], "C169": [-1.77, -0.71, -2.03], "C153": [-2.29, 0.58, -2.6], "O246": [-0.14, -3.5, -0.28], "C152": [-1.51, -2.08, -2.58], "O229": [-0.88, -0.78, 3.54], "O225": [-4.05, -0.04, -0.3], "O264": [-3.36, -2.63, -0.39], "Si167": [-4.08, 0.24, -1.94], "Si166": [-3.23, -2.71, -2.04]}, "end, those over 0.1 Å from the start": {"H284": [-0.07, -0.17, -2.4], "N281": [-0.7, -0.64, -0.64], "H282": [-0.42, 0.3, -0.4], "H283": [-1.1, -1.05, 0.2], "O280": [0.83, -0.11, 1.72], "H183": [-2.56, -0.95, -1.09], "C155": [0.93, 0.11, -2.64], "C169": [-1.7, -0.74, -1.71], "Si173": [1.15, 1.82, -2.03], "Si172": [2.04, -1.15, -1.86], "C153": [-2.27, 0.59, -2.48], "C152": [-1.52, -2.12, -2.5], "O229": [-0.96, -0.77, 3.57], "O225": [-4.12, -0.04, -0.27], "Si140": [0.78, 0.05, -4.49], "C161": [2.85, 2.31, -2.62], "Si167": [-4.06, 0.25, -1.92], "Si166": [-3.22, -2.73, -2.03]}}, "run_times": ["r²SCAN relaxation in our DFT code (280 atoms): 35 s on 16 vCPUs (AMD EPYC).", "r²SCAN single point with a search for lower states in our DFT code, 4 runs (280 to 284 atoms): 129 to 298 s each on 16 vCPUs (AMD EPYC, Intel Xeon).", "sketches of the reaction's routes from a model of springs: 4 s on 2 vCPUs (Intel Xeon).", "searches for saddles and their ends with a learned potential, and not DFT (284 atoms): 129 s on one shared H100.", "r²SCAN single point in our DFT code, 3 runs (284 atoms): 50 to 73 s each on 16 vCPUs (AMD EPYC, AMD EPYC 9755, Intel Xeon).", "r²SCAN relaxation of a reaction's end in our DFT code, 2 runs (284 atoms): 116 to 142 s each on 16 vCPUs (AMD EPYC, Intel Xeon).", "r²SCAN elastic band in our DFT code (284 atoms): 1,440 s on 16 vCPUs (AMD EPYC).", "HSE06 relaxation in our DFT code (280 atoms): 266 s on 16 vCPUs (AMD EPYC).", "HSE06 single point with a search for lower states in our DFT code (280 atoms): 32 s on one H200.", "HSE06 relaxation of a reaction's end in our DFT code, 2 runs (284 atoms): 187 to 216 s each on 16 vCPUs (AMD EPYC).", "HSE06 elastic band in our DFT code (284 atoms): 125 s on one H100.", "HSE06 single point with a search for lower states in our DFT code, 3 runs (284 atoms): 31 to 35 s each on one H100.", "HISS single point with a search for lower states in our DFT code, 3 runs (284 atoms): 48 to 83 s each on one H100.", "HISS single point with a search for lower states in our DFT code (280 atoms): 51 s on one H200.", "RPBE single point with a search for lower states in our DFT code, 4 runs (280 to 284 atoms): 58 to 120 s each on 16 vCPUs (AMD EPYC, Intel Xeon).", "r²SCAN+rVV10 single point with a search for lower states in our DFT code, 4 runs (280 to 284 atoms): 80 to 274 s each on 16 vCPUs (AMD EPYC, AMD EPYC 9755, Intel Xeon).", "r²SCAN displacements of hydrogen in our DFT code, 3 runs (284 atoms): 121 to 234 s each on 16 vCPUs (Intel Xeon)."]}